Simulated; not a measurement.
{"formula": "TiV6Al2", "space_group": "C2/m", "property": "relaxed structure and formation energy", "method": {"name": "r²SCAN", "program": "dft", "known_error": "On magnetic metals in our tests, it missed measured formation enthalpies by 0.08 eV per atom and volumes by 2% on average. Its competing phases and elements may have used any of our builds. Put on one zero, their energies agreed within 0.13 meV per atom in nine of ten, but about one magnetic run in fifty ended in another state."}, "notes": ["A learned potential took the relaxation's first steps, and DFT finished it. No distortion of lower symmetry was looked for, except any that an order of spins or orbitals brings, so the crystal may be unstable against one.", "The hull is built from a list of measured and predicted phases of these elements, in the same method. Most of those were relaxed by a learned potential and then loosely by DFT, which in a few left the potential's cell as it was.", "In our tests the cohesive energies of 22 transition metals missed by 0.4 eV per atom on average, and a compound carries its elements' errors in proportion.", "The states at the Fermi level are averaged over about 0.1 eV.", "A label such as V1 counts that element's sites, in the structure's order.", "The formation energy is relative to ω-Ti (lower in r²SCAN than its usual form), bcc V and fcc Al.", "Our list of phases has no other structure of this formula, so none was compared.", "r²SCAN can give a metal moments that are too large, or that the real one lacks, and can choose the wrong order.", "r²SCAN's large moments on V made several metals' volumes over 5% too large in our tests."], "values": {"formation_energy_eV_per_atom": -0.172, "energy_above_hull_meV_per_atom": 79, "cohesive_energy_eV_per_atom": 4.6, "band_gap_eV": 0.0, "states_at_fermi_level_per_eV_per_atom": 0.53, "unenhanced_sommerfeld_coefficient_mJ_per_K2_per_mol_of_atoms": 1.26, "density_g_per_cm3": 5.17, "volume_Å3_per_atom": 14.55, "magnetic_order": "antiferromagnetic", "kind_of_order_is_decided_in_this_method": true, "net_moment_μB_per_formula_unit": 0.0, "dimensions_of_bonding": 3, "is_polar": false, "nearest_neighbours_Å": {"V–V": 2.55, "V–Al": 2.62, "Ti–V": 2.68}, "neighbours": {"Ti": "10 V (4 at 2.68, 2 at 2.74 and 4 at 3.01 Å) and 4 Al (2 at 2.75 and 2 at 3.09 Å)", "V1": "9 V (6 at 2.55 to 2.70 and 3 at 3.10 to 3.19 Å), 4 Al (1 at 2.70, 2 at 2.91 and 1 at 3.11 Å) and 1 Ti at 2.74 Å", "V2": "9 V (5 at 2.55 to 2.68 and 4 at 3.10 to 3.17 Å), 3 Al (1 at 2.62 and 2 at 2.70 Å) and 2 Ti at 3.01 Å", "V3": "8 V (4 at 2.55 to 2.63 and 4 at 3.10 to 3.19 Å), 4 Al (2 at 2.67 and 2 at 3.10 Å) and 2 Ti at 2.68 Å", "Al": "11 V at 2.62 to 3.11 Å, 2 Ti at 2.75 and 3.09 Å and 1 Al at 2.77 Å"}, "lowest_mixture_of_other_formulas": [{"formula": "V3Al", "space_group": "Fm-3m", "share_of_atoms": 0.79, "formation_energy_eV_per_atom": -0.278, "structure_is_from": "our own calculations"}, {"formula": "TiV2", "space_group": "I4/mmm", "share_of_atoms": 0.111, "formation_energy_eV_per_atom": -0.016, "structure_is_from": "Alexandria"}, {"formula": "Ti3Al", "space_group": "P6_3/mmc", "share_of_atoms": 0.099, "formation_energy_eV_per_atom": -0.296, "structure_is_from": "the Materials Project"}], "energy_above_that_mixture_meV_per_atom": 79}, "structure": {"cell": {"a": 12.581, "b": 4.364, "c": 5.156, "beta": 112.31}, "sites": [["Ti", "2a", 0, 0, 0], ["V", "4i", 0.2328, 0, 0.1329], ["V", "4i", 0.3388, 0, 0.6796], ["V", "4i", 0.4471, 0, 0.2274], ["Al", "4i", 0.1177, 0, 0.571]], "relaxed_in": "r²SCAN", "before_relaxation": {"source": "a calculated one from the Alexandria database", "space_group": "C2/m", "cell": {"a": 12.39, "b": 4.412, "c": 5.04, "beta": 111.06}, "sites": [["Ti", "2a", 0, 0, 0], ["V", "4i", 0.2334, 0, 0.1388], ["V", "4i", 0.3478, 0, 0.7037], ["V", "4i", 0.445, 0, 0.2199], ["Al", "4i", 0.1213, 0, 0.5713]]}}, "run_times": {"relaxation_and_ground_state": ["The learned potential PET-OMat, first guess at the structure, which DFT may not use (9 atoms): 9 s on 4 vCPUs (Intel Xeon).", "r²SCAN single point, 2 runs (9 atoms, 72 k-points, spin-polarised): 63 to 77 s each on 4 vCPUs (AMD EPYC).", "r²SCAN single point, 15 runs (spin-polarised, light settings): from 38 s (9 atoms, 360 k-points) to 3.6 min (18 atoms, 240 k-points) on 16 vCPUs (AMD EPYC), summing to 34 min.", "r²SCAN relaxation, 4 runs: from 14 s (9 atoms, 320 k-points, 6 steps) to 39 s (18 atoms, 144 k-points, spin-polarised, 7 steps) on 16 vCPUs (AMD EPYC), summing to 1.9 min.", "r²SCAN single point, 4 runs (9 atoms, light settings): from 13 s (384 k-points) to 15 s (480 k-points) on 4 vCPUs (AMD EPYC), summing to 55 s.", "r²SCAN single point, 44 runs: from 9 s (9 atoms, 360 k-points, spin-polarised, light settings) to 69 s (18 atoms, 240 k-points, spin-polarised, light settings) on 16 vCPUs (AMD EPYC), summing to 16 min.", "r²SCAN single point with band energies (18 atoms, 336 k-points, bands at 255 k-points, spin-polarised): 48 s on 16 vCPUs (AMD EPYC).", "Together these used 14 vCPU-hours."]}}